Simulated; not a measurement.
{"formula": "Na2NbSe3", "space_group": "P-1", "property": "spin–orbit splittings at the band edges", "method": {"name": "r²SCAN with spin–orbit coupling", "program": "dft", "known_error": "In our tests on 11 semiconductors with no atom heavier than tellurium, r²SCAN's split-off energies were typically 5% under the measured ones (in Carrier and Wei, arXiv:cond-mat/0403409), while its gaps are usually too narrow, and its spin splittings have had only one test against measurement (Sakano et al., arXiv:1205.3005)."}, "notes": ["The bands, and so the gap, were made self-consistent with spin–orbit coupling, with no atom moved.", "The crystal has an inversion, which with time reversal keeps every level twofold, so no band's spins are split.", "Coordinates of k are in the reciprocal axes of the conventional cell."], "values": {"r²SCAN_gap_without_the_coupling_eV": 0.64, "r²SCAN_gap_with_the_coupling_eV": 0.64, "valence_top_at": "zone-boundary point k = (0.5, 0, 0.5)", "conduction_bottom_at": "zone-boundary point k = (0, 0.5, −0.5)", "valence_spin_splitting_meV": 0, "valence_spin_splitting_coefficient_α_eV_Å": 0, "conduction_spin_splitting_meV": 0, "conduction_spin_splitting_coefficient_α_eV_Å": 0}, "structure": {"cell": {"a": 6.686, "b": 6.697, "c": 7.313, "alpha": 82.32, "beta": 71.21, "gamma": 61.31}, "sites": [["Na", "1a", 0, 0, 0], ["Na", "1f", 0.5, 0, 0.5], ["Na", "2i", 0.129, 0.6991, 0.4994], ["Nb", "2i", 0.3615, 0.3662, 0.0029], ["Se", "2i", 0.0646, 0.3716, 0.7904], ["Se", "2i", 0.302, 0.993, 0.2076], ["Se", "2i", 0.4363, 0.6429, 0.754]], "relaxed_in": "r²SCAN", "starting_structure": "a calculated one from the Alexandria database"}, "ground_state": {"method": "r²SCAN", "program": "dft", "energy_above_hull_meV_per_atom": 33, "magnetic_order": "none"}, "notes_on_the_results": {"notes": ["Without the coupling, neither edge is a threefold level that lies clear of the other bands, so no split-off energy is given.", "The remaining notes are on the crystal's structure and ground state.", "At its size, the gap in r²SCAN is typically 20 to 40% too narrow, by our tests, and can be under half the real one."]}, "run_times": {"this_property": ["r²SCAN+SOC single point with band energies (12 atoms, 60 k-points, with a search for the band edges over many further k-points): 14 s on 16 vCPUs (AMD EPYC)."]}}